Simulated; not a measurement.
{"formula": "Pd3InSb2", "space_group": "P2_1/m", "property": "relaxed structure and formation energy", "method": {"name": "r²SCAN", "program": "dft", "known_error": "On compounds other than oxides and halides in our tests, it missed measured formation enthalpies by 0.06 eV per atom and volumes by 1.6% on average. Its competing phases and elements may have used any of our builds. Put on one zero, their energies agreed within 0.13 meV per atom in nine of ten, but about one magnetic run in fifty ended in another state."}, "notes": ["A learned potential took the relaxation's first steps, and DFT finished it. No distortion of lower symmetry was looked for, except any that an order of spins or orbitals brings, so the crystal may be unstable against one.", "The values with spin–orbit coupling rest on a further run, with no atom moved. All the others leave it out.", "The hull is built from a list of measured and predicted phases of these elements, in the same method. Most of those were relaxed by a learned potential and then loosely by DFT, which in a few left the potential's cell as it was.", "In our tests the cohesive energies of 22 transition metals missed by 0.4 eV per atom on average, and a compound carries its elements' errors in proportion.", "The states at the Fermi level are averaged over about 0.1 eV.", "A label such as Pd1 counts that element's sites, in the structure's order.", "The formation energy is relative to fcc Pd (ferromagnetic in r²SCAN, unlike the real metal; the moments lower that metal by about 10 meV per Pd atom), tetragonal In and rhombohedral Sb."], "structure": {"cell": {"a": 6.239, "b": 3.847, "c": 9.966, "beta": 100.35}, "sites": [["Pd", "2e", 0.0894, 0.25, 0.1746], ["Pd", "2e", 0.2785, 0.25, 0.836], ["Pd", "2e", 0.311, 0.25, 0.507], ["In", "2e", 0.5327, 0.25, 0.2969], ["Sb", "2e", 0.7146, 0.25, 0.9588], ["Sb", "2e", 0.9451, 0.25, 0.628]], "relaxed_in": "r²SCAN", "before_relaxation": {"source": "a calculated one from the Alexandria database", "space_group": "P2_1/m", "cell": {"a": 6.153, "b": 3.967, "c": 9.966, "beta": 99.5}, "sites": [["Pd", "2e", 0.0908, 0.25, 0.1756], ["Pd", "2e", 0.2678, 0.25, 0.84], ["Pd", "2e", 0.3133, 0.25, 0.5092], ["In", "2e", 0.5438, 0.25, 0.2943], ["Sb", "2e", 0.7148, 0.25, 0.9578], ["Sb", "2e", 0.9335, 0.25, 0.6267]]}}, "values": {"formation_energy_eV_per_atom": -0.433, "energy_above_hull_meV_per_atom": 58, "cohesive_energy_eV_per_atom": 3.73, "band_gap_eV": 0.0, "states_at_fermi_level_per_eV_per_atom": 0.32, "unenhanced_sommerfeld_coefficient_mJ_per_K2_per_mol_of_atoms": 0.75, "density_g_per_cm3": 9.56, "volume_Å3_per_atom": 19.61, "magnetic_order": "none", "formation_energy_with_spin_orbit_eV_per_atom": -0.427, "band_gap_with_spin_orbit_eV": 0.0, "states_at_fermi_level_with_spin_orbit_per_eV_per_atom": 0.32, "dimensions_of_bonding": 3, "is_polar": false, "nearest_neighbours_Å": {"Pd–Sb": 2.66, "Pd–In": 2.71}, "neighbours": {"Pd1": "5 Sb (2 at 2.75, 2 at 2.79 and 1 at 2.88 Å), 1 In at 2.81 Å and 2 Pd at 2.98 Å", "Pd2": "4 Sb (1 at 2.66, 1 at 2.78 and 2 at 2.80 Å), 2 In at 2.72 Å and 2 Pd at 2.98 Å", "Pd3": "3 Sb (2 at 2.70 and 1 at 2.77 Å), 3 In (1 at 2.71 and 2 at 2.79 Å) and 2 Pd at 3.07 Å", "In": "6 Pd at 2.71 to 2.81 Å and 2 Sb at 3.34 Å", "Sb1": "6 Pd at 2.75 to 2.88 Å and 2 In at 3.34 Å", "Sb2": "6 Pd at 2.66 to 2.79 Å [distorted trigonal prism]"}, "shortest_distances_of_other_pairs_Å": {"Sb–Sb": 3.36, "In–In": 3.85}, "lowest_mixture_of_other_formulas": [{"formula": "Pd2InSb", "space_group": "P2_1/c", "share_of_atoms": 0.667, "formation_energy_eV_per_atom": -0.506, "structure_is_from": "Alexandria"}, {"formula": "PdSb", "space_group": "P6_3/mmc", "share_of_atoms": 0.333, "formation_energy_eV_per_atom": -0.429, "structure_is_from": "the Materials Project"}], "energy_above_that_mixture_meV_per_atom": 47}, "notes_on_the_results": {"notes": ["The crystal lies 58 meV per atom above another structure of this formula, one from Alexandria in space group Cmcm. That structure has a formation energy of −0.491 eV per atom and 20.3 Å³ per atom, and is listed with 12 atoms in its primitive cell. On its own mesh of k-points, that structure's gap is zero in r²SCAN.", "No lower state came from starting with parallel spins."]}, "run_times": {"relaxation_and_ground_state": ["The learned potential PET-MAD, first guess at the structure, which DFT may not use (12 atoms): 11 s on 4 vCPUs (AMD EPYC).", "r²SCAN single point, 2 runs (12 atoms): 20 s (36 k-points, spin-polarised) and 36 s (150 k-points, light settings) on 4 vCPUs (Intel Xeon).", "r²SCAN single point, 3 runs (12 atoms): from 12 s (150 k-points, spin-polarised, light settings) to 23 s (396 k-points) on 16 vCPUs (Intel Xeon), summing to 55 s.", "r²SCAN relaxation (12 atoms, 168 k-points, 6 steps): 27 s on 16 vCPUs (Intel Xeon).", "r²SCAN single point with band energies (12 atoms, 180 k-points, bands at 306 k-points): 23 s on 16 vCPUs (Intel Xeon).", "r²SCAN single point with density of states (12 atoms, 80 k-points, 640-point k-mesh for the density of states): 26 s on 16 vCPUs (Intel Xeon).", "r²SCAN+SOC single point with density of states (12 atoms, 80 k-points, 640-point k-mesh for the density of states): 64 s on 16 vCPUs (Intel Xeon).", "Together these used 56 vCPU-minutes."]}}